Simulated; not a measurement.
{"film": "amorphous In–Ga oxide (In:Ga = 1:2)", "defect": "one added H", "method": "Plane-wave PAW DFT in VASP 6.6.1, with the potentials In_d, Ga_d_GW, Zn, O and H, at 450 eV, in a periodic amorphous cell of about 72 metal atoms, made self-consistent at the one k-point (¼, ¼, ¼). Each run begins with a rough one in PBEsol, which in a charged cell gives a BRMIX warning, as it starts from neutral atoms. Every run is a single point at a structure that r²SCAN relaxed in our DFT code, in a cell that a learned potential had quenched. A defect's structure is a minimum from a search about one site. It needn't be the lowest there, nor its charge the stable one. The cell has one defect for about 100 O, and a uniform background cancels any charge. Its O are matched to the perfect film's by the least movement, which also names any vacant site, and a distance from the defect is from the nearest of that site and its H. r²SCAN and LAK are meta-GGAs, and HSE06 is a screened hybrid. A shift is a core electron's binding energy, as XPS sees it, less its element's mean in the perfect cell. An initial-state shift has no hole, and is that of the depth of r²SCAN's 1s level, for the metals too. A shift with the hole comes from the cost in total energy of taking an electron from one atom's O 1s, In 3d, Ga 2p or Zn 2p shell and out of the cell, while the valence electrons relax, without spin, and the atoms and the other core electrons are held. That cost less the 1s level's depth is set against its mean over eight O, or two atoms of that metal, drawn at random from the perfect cell, and the difference is added to the initial-state shift. A defect's cell is aligned with the perfect one on the levels of the half of the atoms that lie furthest from the defect. The atoms described are any hydroxyl's O, the nearest metal to any H on metal and, where electrons are trapped, the nearby metal or pair of metals whose spheres gain most s electrons in r²SCAN. Beside an H, those must also match the metals that hold the electrons in our DFT code. If that leaves no O or no metal, the most changed one is added, which is that within 4 Å whose 1s level the defect moves most, up or down. In, Ga and Zn count as bonded to O within 2.65, 2.35 and 2.5 Å, and to H within 2.45, 2.2 and 2.25, and H to O within 1.3.", "film's_making": "The film is modelled by 8 cubic, periodic and stoichiometric cells of 180 atoms, with no surface and no hydrogen of their own. A learned potential cooled each from a melt, at 10 K/ps from 1,900 to 700 K, at no pressure. r²SCAN relaxed the cells to zero pressure, though a cube keeps a shear stress of about 1 GPa, and aged them: it put a vacancy (neutral, and +2) or a proton at each O, or a hydride beside each metal atom, relaxed, undid that and relaxed again, and kept any form that was over 0.04 eV lower with no O–O or metal–metal bond. A wider search can still find lower ones. A sputtered or ALD film isn't made so, and its structure may differ.", "known_errors": "An initial-state shift can have the wrong sign beside a defect: in our first 450 or so defects, r²SCAN's hole added 0.4 to 1.0 eV at a hydroxyl, and took 0.3 to 1.0 eV from a metal with trapped electrons, 0.2 ± 0.1 from a hydride's metal and 0.1 ± 0.2 from an O beside a vacancy. Beside a charged defect that was alone, with no free carriers, the shifts would be roughly 0.2 eV higher for each positive charge and lower for each negative one, which can be 100% of them, and that isn't added. The few drawn atoms leave the zero of the shifts with a hole unsure by about 0.04 eV, or 8% of a shift of 0.5 eV. In five defects' cells, a cutoff of 600 eV or four k-points moved r²SCAN's shifts by at most 0.01 eV, or 2% of their mean size. Between gases, such shifts were within about 5% of those of PySCF with all electrons, though each metal had only two or three gases. No larger cell was tried, and no second code has repeated a film.", "lab_check": "Against hydroxyls' measured O 1s shifts in eight crystalline hydroxides and oxyhydroxides, r²SCAN's were 14% (0.16 eV) off on average, mostly too small, which passes our bar of 25%. LAK's and HSE06's were 12% off. In amorphous InGaZnO₄, ZnGa₂O₄ and ZnAl₂O₄, seven separations of O 1s from a metal's line, less the same in that metal's own oxide, were 92% (0.23 eV) off in r²SCAN, which misses that bar, though the sources themselves scatter by 0.1 to 0.3 eV. The shifts of metal–metal bonds in GaSe and InSe had the right sign and were 33% too small, but are too few for a test. No shift at a vacancy or a hydride was checked.", "series": "XPS shifts: added H atoms in amorphous In–Ga oxide (In:Ga = 1:2)", "cell": {"name": "cell 3, site 88, from a later search", "atoms_with_no_defect": "In24 Ga48 O108", "side_Å": 12.97, "film's_density_g/cm³": 5.82}, "charge": "−1", "hydrogen_is": "H on metal", "atoms_within_4_Å_of_the_defect_or_described_below,_by_their_numbers_in_this_cell,_xyz_in_Å": "H 180: 0.00 0.00 0.00; Ga 44: 0.97 -0.29 -1.39; In 16: 1.38 0.41 1.54; O 165: 0.10 -1.97 -1.42; Ga 50: -1.62 -1.82 -0.37; O 141: 2.38 0.58 -0.44; O 116: -1.77 1.79 -0.69; O 152: 0.48 1.23 -2.46; O 136: -2.50 -0.77 1.09; O 112: -0.35 -0.45 2.82; O 114: 2.02 -1.56 1.47; O 160: 0.40 2.22 1.93; O 121: -0.70 -2.75 0.97; Ga 46: -1.06 2.84 0.71; O 84: -2.73 -0.87 -1.63; Ga 41: -1.21 2.06 -2.42; In 13: -3.44 0.55 -0.25; In 18: 1.26 -3.25 0.41; O 88: 0.39 3.50 -0.50; Ga 48: -1.03 -2.16 2.65; O 117: 2.19 -0.65 -2.81; In 0: 2.19 2.52 -1.52; Ga 31: -1.63 0.82 3.29; O 119: -2.26 2.24 2.16", "about_this_form": ["This form came from a search for H on metal, which usually isn't the lowest at this charge: in r²SCAN a hydroxyl beside a metal–metal bond is often lower."], "atoms": [{"line": "O 1s of atom 117", "is": "the most changed O within 4 Å", "neighbours_(and_how_many_O_each_metal_has)": "Ga at 1.91 Å (4 O), Ga at 2.04 Å (5 O), In at 2.20 Å (6 O)", "from_the_defect_Å": 3.63, "in_the_perfect_film": "Ga at 1.83 Å (4 O), In at 2.09 Å (6 O), Ga at 2.12 Å (5 O)", "moved_from_there_Å": 0.63, "initial-state_shift_in_r²SCAN_eV": -0.69, "of_which_the_change_from_the_perfect_film_eV": -0.58, "shift_with_the_hole_eV": {"r²SCAN": -0.86, "LAK": -0.85, "HSE06": -0.88}}, {"line": "Ga 2p of atom 44", "is": "the nearest metal to an H on metal", "neighbours": "O at 1.88, 1.91, 1.92 and 1.93 Å; H at 1.72 Å; nearest metal Ga at 2.83 Å", "from_the_defect_Å": 1.72, "in_the_perfect_film": "O at 1.82, 1.82, 1.83 and 1.91 Å; nearest metal Ga at 3.01 Å", "moved_from_there_Å": 0.39, "initial-state_shift_in_r²SCAN_eV": -0.06, "of_which_the_change_from_the_perfect_film_eV": -0.2, "shift_with_the_hole_eV": {"r²SCAN": -0.2, "LAK": -0.21, "HSE06": -0.22}}], "other_atoms_within_4_Å": {"columns": "the atom (and its neighbours), its distance from the defect in Å, its initial-state shift in r²SCAN, and the change in that from the perfect film, in eV", "rows": ["In 16 (5 O and 1 H, was 6 O) 2.11 0.36 0.18", "O 165 (InGa3, was Ga3) 2.43 0.45 -0.31", "Ga 50 (5 O) 2.46 -0.36 -0.01", "O 141 (In3Ga, was In2Ga) 2.49 -0.18 -0.13", "O 116 (InGa2) 2.61 0.05 -0.17", "O 152 (InGa3) 2.80 0.65 -0.41", "O 136 (InGa2) 2.83 -0.52 -0.03", "O 112 (InGa2) 2.88 -0.13 -0.08", "O 114 (In2Ga) 2.94 0.28 0.02", "O 160 (In2Ga) 2.97 0.15 0.11", "O 121 (InGa2) 3.00 -0.36 -0.13", "Ga 46 (5 O) 3.12 0.40 0.06", "O 84 (InGa2) 3.29 -0.52 0.10", "Ga 41 (4 O) 3.40 -0.12 -0.22", "In 13 (5 O) 3.49 0.04 -0.02", "In 18 (6 O, was 5 O) 3.51 0.32 0.03", "O 88 (In3Ga) 3.56 -0.01 -0.03", "Ga 48 (4 O) 3.57 0.02 -0.02", "In 0 (6 O) 3.66 0.35 0.01", "Ga 31 (4 O) 3.76 0.14 -0.03", "O 119 (Ga3) 3.85 0.42 -0.01"]}, "initial-state_shifts_in_r²SCAN_of_the_cell's_108_O": {"mean_change_from_the_perfect_film_of_the_13_within_4_Å_eV": -0.13, "greatest_eV": {"here": 0.74, "at_the_same_sites_in_the_perfect_film": 1.06}, "number_over_+0.8_eV": {"here": 0, "at_the_same_sites_in_the_perfect_film": 1}}, "rough_addition_to_the_shifts_beside_the_defect_if_it_were_alone,_with_no_background_or_free_carriers,_as_a_point_charge_in_the_film's_calculated_static_permittivity_eV": -0.2, "mean_seconds_for_one_hole_on_16_vCPUs,_with_the_last_two_starting_from_r²SCAN's_orbitals": {"the start in PBEsol": 302, "r²SCAN": 446, "LAK": 527, "HSE06": 3568}, "run_times": ["r²SCAN ground state, with core levels and field gradients, in VASP, 2 runs (180 to 181 atoms): 730 to 1,068 s each on 16 vCPUs (Intel Xeon).", "single points with a core hole in r²SCAN, then LAK, then HSE06, in VASP, 2 runs (181 atoms): 3,909 to 5,782 s each on 16 vCPUs (AMD EPYC).", "LAK ground state, with core levels and field gradients, in VASP (181 atoms): 861 s on 16 vCPUs (Intel Xeon).", "HSE06 ground state, with core levels and field gradients, in VASP (181 atoms): 4,626 s on 16 vCPUs (AMD EPYC)."]}